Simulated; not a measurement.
{"formula": "Ba3PS", "space_group": "P2_1/m", "property": "relaxed structure and formation energy", "method": {"name": "r²SCAN+rVV10", "program": "dft", "known_error": "On compounds with a large volume per atom in our tests, it missed measured formation enthalpies by 0.06 eV per atom and volumes by 1.7% on average. Its competing phases and elements may have used any of our builds. Put on one zero, their energies agreed within 0.13 meV per atom in nine of ten, but about one magnetic run in fifty ended in another state."}, "notes": ["A learned potential took the relaxation's first steps, and DFT finished it. No distortion of lower symmetry was looked for, except any that an order of spins or orbitals brings, so the crystal may be unstable against one.", "A label such as Ba1 counts that element's sites, in the structure's order.", "The formation energy is relative to bcc Ba, black P (measured enthalpies usually start from red P or else from white P, which lies higher) and orthorhombic S₈.", "Our list of phases has no other structure of this formula, so none was compared.", "Its gap is called direct or indirect in the zone of the magnetic cell, which is twice as large as the crystal's primitive cell and folds its bands.", "r²SCAN+rVV10 can choose the wrong magnetic order, or give one to a crystal that really has none."], "caution": "Some of these results are doubtful; see the notes after them.", "values": {"formation_energy_eV_per_atom": -1.549, "energy_above_hull_meV_per_atom": 84, "cohesive_energy_eV_per_atom": 4.21, "band_gap_eV": 0.55, "gap_is_direct": false, "least_direct_gap_eV": 0.6, "density_g_per_cm3": 3.88, "volume_Å3_per_atom": 40.64, "magnetic_order": "antiferromagnetic", "kind_of_order_is_decided_in_this_method": true, "net_moment_μB_per_formula_unit": 0.0, "dimensions_of_bonding": 3, "is_polar": false, "nearest_neighbours_Å": {"Ba–S": 3.12, "Ba–P": 3.15}, "neighbours": {"Ba1": "3 S (2 at 3.12 and 1 at 3.17 Å) and 1 P at 3.17 Å [BaS₃P, all to one side, with angles of 78, 88, 93 and 132°]", "Ba2": "3 P (2 at 3.15 and 1 at 3.18 Å) [BaP₃, with angles of 92 and 97°]", "Ba3": "2 P at 3.21 Å and 3 S (1 at 3.21 and 2 at 3.31 Å) [distorted BaP₂S₃ square pyramid]", "P": "6 Ba at 3.15 to 3.21 Å", "S": "6 Ba at 3.12 to 3.31 Å"}, "lowest_mixture_of_other_formulas": [{"formula": "Ba4P2S", "space_group": "I-42d", "share_of_atoms": 0.7, "formation_energy_eV_per_atom": -1.633, "structure_is_from": "our own calculations"}, {"formula": "BaS", "space_group": "Fm-3m", "share_of_atoms": 0.2, "formation_energy_eV_per_atom": -2.448, "structure_is_from": "the Materials Project"}, {"formula": "Ba", "share_of_atoms": 0.1}], "energy_above_that_mixture_meV_per_atom": 84}, "structure": {"cell": {"a": 7.764, "b": 4.53, "c": 11.824, "beta": 102.23}, "sites": [["Ba", "2e", 0.0162, 0.25, 0.3371], ["Ba", "2e", 0.2694, 0.25, 0.9914], ["Ba", "2e", 0.4566, 0.25, 0.6602], ["P", "2e", 0.6376, 0.25, 0.1706], ["S", "2e", 0.7655, 0.25, 0.517]], "relaxed_in": "r²SCAN+rVV10", "before_relaxation": {"source": "a calculated one from the Alexandria database", "space_group": "P2_1/m", "cell": {"a": 7.86, "b": 4.59, "c": 11.897, "beta": 102.43}, "sites": [["Ba", "2e", 0.0151, 0.25, 0.3381], ["Ba", "2e", 0.2704, 0.25, 0.9904], ["Ba", "2e", 0.4563, 0.25, 0.6606], ["P", "2e", 0.6372, 0.25, 0.1704], ["S", "2e", 0.7658, 0.25, 0.5187]]}}, "notes_on_the_results": {"notes": ["The hull is built from a list of measured and predicted phases of these elements, in the same method. Most of those were relaxed by a learned potential and then loosely by DFT, which in a few left the potential's cell as it was. Unlike the crystal, the competing phases and elements weren't searched for opposed orders of spins that no one atom holds, which could lower some of them.", "Through its 1 P and 3 S, Ba1 shares edges with 5 Ba, and corners with 10 Ba (Ba–S/P–Ba 93 to 177°). Through its 3 P, Ba2 shares edges with 3 Ba, and corners with 9 Ba (Ba–P–Ba 92 to 179°). Through its 2 P and 3 S, Ba3 shares edges with 8 Ba, and corners with 9 Ba (Ba–S/P–Ba 95 to 179°).", "The relaxed crystal is itself among the listed phases, one from Alexandria.", "Each spin is spread over several atoms or lies between them. The spin density's absolute value adds up to 0.78 μB per formula unit, and the moments within atomic spheres, without their signs, to 0.05. The state that counts as parallel spins has a net moment of 0.99 μB per formula unit.", "In its magnetic order, a distortion strains the crystal by up to 0.2%, which is averaged out in the structure that is given."]}, "run_times": {"relaxation_and_ground_state": ["The learned potential PET-MAD, first guess at the structure, which DFT may not use (10 atoms): 12 s on 4 vCPUs (AMD EPYC).", "r²SCAN+rVV10 single point, 2 runs (10 atoms): 10 s (80 k-points, light settings) and 21 s (24 k-points, spin-polarised) on 4 vCPUs (AMD EPYC).", "r²SCAN+rVV10 single point, 9 runs (spin-polarised, light settings): from 10 s (10 atoms, 80 k-points) to 22 s (20 atoms, 48 k-points) on 16 vCPUs (AMD EPYC), summing to 2.1 min.", "r²SCAN+rVV10 relaxation, 4 runs (10 atoms): from 14 s (252 k-points, 2 steps) to 28 s (96 k-points, spin-polarised, 6 steps) on 16 vCPUs (AMD EPYC), summing to 79 s.", "r²SCAN+rVV10 single point, 26 runs (spin-polarised, light settings): from 20 s (10 atoms, 48 k-points) to 2.4 min (20 atoms, 24 k-points) on 4 vCPUs (Intel Xeon), summing to 20 min.", "r²SCAN+rVV10 single point, 6 runs (20 atoms, spin-polarised): from 36 s (120 k-points) to 2.3 min (135 k-points) on 16 vCPUs (Intel Xeon), summing to 6.5 min.", "r²SCAN+rVV10 relaxation (20 atoms, 120 k-points, spin-polarised, 5 steps): 1.9 min on 16 vCPUs (Intel Xeon).", "r²SCAN+rVV10 single point with band energies, 3 runs (20 atoms, 120 k-points, spin-polarised): from 78 s (bands at 44 k-points) to 2.1 min (bands at 105 k-points) on 16 vCPUs (Intel Xeon), summing to 5.2 min.", "Together these used 5.9 vCPU-hours."]}}